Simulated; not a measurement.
{"material": "amorphous B₀.₇Ba₀.₃O₁.₃₅ on GaN", "family": "amorphous insulators on GaN and silicon carbide", "design": {"channel": "GaN", "host": "B", "guest": "Ba", "share": 0.3, "nitrogen": 0}, "what": "one cell of amorphous B₀.₇Ba₀.₃O₁.₃₅", "formula": "Ba15B34O66", "method": "Quenched from the melt with the learned potential PET-MAD, which also gave the vibrations, and relaxed with its cell in r²SCAN (our DFT code). The gap with vibrations is from one snapshot, so its difference from the gap at rest is noisy. A gap is at Γ. It passes over one filled level for every 20 anions, and up to as many empty ones that are spread over fewer than ten atoms. The optical permittivity is from r²SCAN in VASP.", "check_against_measurements": {"summary": "Barriers for holes were compared with 18 photoemission values from three groups, mostly of simple oxides on GaN. A change of insulator within one group's values was 0.63 eV off, against 1.03 eV for predicting no change, but among the metal oxides alone it was hardly better than predicting no change. Barriers for electrons failed the same check (1.6 eV off, no better than no change), and oxynitrides, the interface's own dipole and the other properties are unchecked.", "properties": {"barrier for holes": {"bar": "missed, with an error in a change of 0.63 eV, where 0.5 was allowed and predicting no change gives 1.03", "least_change_taken_as_resolved": "0.65 eV"}}, "failed": {"barrier for electrons": "an error in a change of 1.63 eV, against a bar of 0.50 and 1.60 for predicting no change"}}, "known_limit": "Against 12 measured cases on GaN and SiC, ten of this method's conduction edges were within about 0.8 eV, as often high as low. MgO's was about 3 eV too low, and that of an oxide of Al and Ti 1.5 eV too high. So a change in the barrier for electrons between insulators was no better than predicting none.", "caveats": ["By our own rule, a cell is partly crystallised if its cations' strongest Bragg peak is over half a perfect crystal's. Glassy ones have 0.15 to 0.4 of it, and some lie between.", "The hybrid's gaps of these glasses can miss those of real films by about 2 eV either way. Silica's is 9.9 eV against a measured 8.9 (Afanas'ev and Stesmans, 2000), and MgO's barriers on GaN are 2.3 eV for holes and 0.1 for electrons, against a measured 1.2 and 2.8 (Supardan and colleagues, 2019)."], "quench_ps": 13.8, "partly_crystallised": false, "density_g_cm3": 2.912, "optical_permittivity_zz": 2.274, "gap_ev": {"r2scan": 4.667, "hse06": 5.647, "dielectric_dependent_pbe0": 8.16, "dielectric_dependent_pbe0_with_vibrations": 7.821}, "cations": {"B": {"anions_around": 2.765, "median_bond_angstrom": 1.369}, "Ba": {"anions_around": 6.933, "median_bond_angstrom": 2.754}}, "largest_force_left_ev_angstrom": 0.266, "structure_from_learned_potential": {"lattice_angstrom": [[12.9, 0.0, 0.0], [0.0, 12.9, 0.0], [0.0, 0.0, 12.9]], "sites_fractional": [["O", 0.6084, 0.1333, 0.1447], ["Ba", 0.23, 0.6248, 0.9154], ["Ba", 0.5044, 0.9264, 0.8417], ["O", 0.6688, 0.0475, 0.5861], ["Ba", 0.4402, 0.7876, 0.1892], ["O", 0.5853, 0.6092, 0.9065], ["Ba", 0.608, 0.3411, 0.1853], ["B", 0.3723, 0.508, 0.733], ["O", 0.62, 0.7742, 0.083], ["O", 0.3033, 0.9303, 0.9867], ["O", 0.759, 0.9217, 0.1906], ["O", 0.1039, 0.9396, 0.5951], ["O", 0.2922, 0.9175, 0.641], ["O", 0.8263, 0.1495, 0.8529], ["O", 0.3112, 0.4559, 0.9883], ["B", 0.3853, 0.3931, 0.9813], ["Ba", 0.766, 0.7162, 0.2313], ["O", 0.5377, 0.8816, 0.6427], ["O", 0.6669, 0.9284, 0.9731], ["Ba", 0.3857, 0.7317, 0.6337], ["B", 0.0659, 0.798, 0.0598], ["B", 0.649, 0.8548, 0.0354], ["B", 0.9506, 0.4681, 0.5078], ["Ba", 0.9894, 0.8569, 0.4342], ["B", 0.4133, 0.5895, 0.4184], ["O", 0.5762, 0.0906, 0.7399], ["B", 0.6574, 0.1045, 0.6785], ["B", 0.4952, 0.625, 0.8397], ["B", 0.9985, 0.2571, 0.9704], ["O", 0.6345, 0.5605, 0.3095], ["O", 0.7893, 0.8931, 0.3745], ["O", 0.7295, 0.3008, 0.0261], ["O", 0.3462, 0.1517, 0.703], ["O", 0.446, 0.6151, 0.3147], ["O", 0.6205, 0.3007, 0.4014], ["B", 0.791, 0.9643, 0.2786], ["O", 0.4204, 0.3555, 0.2413], ["O", 0.0479, 0.1806, 0.9111], ["O", 0.8552, 0.4242, 0.4559], ["B", 0.141, 0.1364, 0.8954], ["O", 0.2928, 0.7612, 0.0542], ["B", 0.2487, 0.9285, 0.3715], ["O", 0.6562, 0.5216, 0.0659], ["O", 0.9722, 0.2057, 0.5454], ["B", 0.5491, 0.0555, 0.1455], ["O", 0.1595, 0.7854, 0.8097], ["O", 0.1408, 0.8688, 0.049], ["O", 0.5057, 0.5346, 0.4478], ["B", 0.9444, 0.4372, 0.694], ["B", 0.953, 0.5962, 0.3633], ["B", 0.9609, 0.6984, 0.0727], ["B", 0.7421, 0.9714, 0.5684], ["O", 0.9679, 0.3334, 0.679], ["O", 0.0665, 0.6911, 0.0338], ["O", 0.3333, 0.6154, 0.4739], ["B", 0.2899, 0.1192, 0.78], ["O", 0.342, 0.9378, 0.3985], ["B", 0.2727, 0.0201, 0.941], ["B", 0.8493, 0.4316, 0.3485], ["O", 0.5779, 0.8297, 0.3313], ["O", 0.4556, 0.7184, 0.8313], ["Ba", 0.8024, 0.0901, 0.0616], ["Ba", 0.881, 0.4284, 0.1125], ["O", 0.1563, 0.9155, 0.3439], ["O", 0.1885, 0.0769, 0.9703], ["B", 0.6036, 0.8174, 0.5949], ["B", 0.095, 0.8584, 0.8183], ["O", 0.0268, 0.3829, 0.5139], ["O", 0.8886, 0.5245, 0.3056], ["O", 0.7055, 0.2898, 0.839], ["O", 0.3716, 0.4157, 0.6863], ["O", 0.9466, 0.4756, 0.7929], ["Ba", 0.8052, 0.189, 0.4286], ["O", 0.1852, 0.1458, 0.7983], ["B", 0.1975, 0.9291, 0.6196], ["O", 0.4656, 0.5345, 0.791], ["B", 0.5603, 0.2744, 0.4732], ["O", 0.4606, 0.332, 0.9688], ["O", 0.8889, 0.6302, 0.0845], ["Ba", 0.9627, 0.0857, 0.7108], ["O", 0.5083, 0.243, 0.5494], ["O", 0.0041, 0.357, 0.9216], ["O", 0.2938, 0.578, 0.7265], ["Ba", 0.2241, 0.4578, 0.5533], ["O", 0.7342, 0.1784, 0.6949], ["B", 0.246, 0.8491, 0.0314], ["O", 0.8426, 0.9784, 0.5749], ["O", 0.0329, 0.9326, 0.8273], ["B", 0.5415, 0.5668, 0.3466], ["O", 0.8262, 0.4065, 0.9096], ["B", 0.6202, 0.5642, 0.9879], ["O", 0.8345, 0.0566, 0.296], ["O", 0.9923, 0.5569, 0.4552], ["O", 0.7754, 0.7262, 0.4491], ["O", 0.3327, 0.0524, 0.8583], ["O", 0.9189, 0.5, 0.6138], ["B", 0.3579, 0.3676, 0.3149], ["B", 0.9894, 0.3016, 0.5752], ["B", 0.7577, 0.2033, 0.7995], ["B", 0.7506, 0.8246, 0.4467], ["O", 0.2961, 0.3797, 0.3891], ["B", 0.5787, 0.9251, 0.3549], ["O", 0.8092, 0.3582, 0.288], ["O", 0.9649, 0.808, 0.0956], ["Ba", 0.4956, 0.2846, 0.7638], ["O", 0.9663, 0.6911, 0.3284], ["O", 0.5984, 0.7156, 0.5904], ["Ba", 0.7025, 0.5643, 0.522], ["Ba", 0.4466, 0.0443, 0.5518], ["B", 0.7518, 0.3281, 0.9308], ["O", 0.4896, 0.9785, 0.1395], ["O", 0.693, 0.8725, 0.5342], ["B", 0.9262, 0.4092, 0.8735], ["O", 0.5777, 0.0176, 0.3847], ["O", 0.9512, 0.2422, 0.0585]]}, "structure_after_r2scan": {"lattice_angstrom": [[12.812, -0.36, -0.412], [-0.36, 11.686, -0.118], [-0.412, -0.118, 13.293]], "sites_fractional": [["O", 0.6439, 0.1352, 0.2135], ["Ba", 0.2481, 0.6562, 0.9127], ["Ba", 0.5204, 0.9108, 0.9351], ["O", 0.6257, 0.9871, 0.6196], ["Ba", 0.4489, 0.7897, 0.2076], ["O", 0.598, 0.6077, 0.9024], ["Ba", 0.6079, 0.3516, 0.1732], ["B", 0.3545, 0.4706, 0.7636], ["O", 0.6221, 0.7926, 0.0995], ["O", 0.319, 0.012, 0.964], ["O", 0.7716, 0.8967, 0.1814], ["O", 0.0789, 0.9373, 0.6165], ["O", 0.2624, 0.8782, 0.598], ["O", 0.8497, 0.1351, 0.88], ["O", 0.3514, 0.5044, 0.0144], ["B", 0.4125, 0.4255, 0.0069], ["Ba", 0.763, 0.6765, 0.2189], ["O", 0.4859, 0.8294, 0.5026], ["O", 0.7098, 0.9501, 0.0173], ["Ba", 0.3827, 0.7053, 0.6364], ["B", 0.1013, 0.853, 0.0618], ["B", 0.6941, 0.8811, 0.0949], ["B", 0.9632, 0.4788, 0.5075], ["Ba", 0.9988, 0.9479, 0.4218], ["B", 0.4325, 0.5432, 0.4339], ["O", 0.5305, 0.0266, 0.7609], ["B", 0.6214, 0.0209, 0.72], ["B", 0.4946, 0.6099, 0.8485], ["B", 0.9874, 0.2924, 0.9374], ["O", 0.5757, 0.5652, 0.2458], ["O", 0.7887, 0.8868, 0.3619], ["O", 0.7532, 0.2845, 0.0461], ["O", 0.2835, 0.1438, 0.6349], ["O", 0.4192, 0.5991, 0.3393], ["O", 0.6816, 0.3211, 0.5336], ["B", 0.8048, 0.9481, 0.2727], ["O", 0.4439, 0.2997, 0.2735], ["O", 0.0435, 0.254, 0.8582], ["O", 0.8707, 0.4277, 0.4408], ["B", 0.1272, 0.1917, 0.8473], ["O", 0.334, 0.8299, 0.0355], ["B", 0.2546, 0.9727, 0.3191], ["O", 0.6988, 0.5328, 0.0529], ["O", 0.986, 0.1828, 0.5186], ["B", 0.5742, 0.0719, 0.1646], ["O", 0.1743, 0.8326, 0.8206], ["O", 0.178, 0.9334, 0.0527], ["O", 0.536, 0.505, 0.4202], ["B", 0.8994, 0.4139, 0.6677], ["B", 0.9721, 0.6299, 0.3793], ["B", 0.9915, 0.7415, 0.0747], ["B", 0.7069, 0.967, 0.5589], ["O", 0.9304, 0.3062, 0.6455], ["O", 0.0971, 0.7346, 0.0401], ["O", 0.3726, 0.5284, 0.5088], ["B", 0.2508, 0.1412, 0.7257], ["O", 0.3486, 0.9467, 0.3187], ["B", 0.2692, 0.0848, 0.9013], ["B", 0.8619, 0.4508, 0.3397], ["O", 0.585, 0.9169, 0.3057], ["O", 0.4491, 0.7077, 0.8459], ["Ba", 0.8854, 0.0679, 0.0696], ["Ba", 0.9052, 0.438, 0.1062], ["O", 0.1611, 0.9971, 0.3249], ["O", 0.1831, 0.1416, 0.9247], ["B", 0.5743, 0.792, 0.5402], ["B", 0.0909, 0.884, 0.8282], ["O", 0.0369, 0.3866, 0.521], ["O", 0.9185, 0.547, 0.3062], ["O", 0.6735, 0.1705, 0.9047], ["O", 0.3386, 0.3577, 0.7467], ["O", 0.8378, 0.4303, 0.7475], ["Ba", 0.788, 0.1947, 0.405], ["O", 0.1511, 0.1748, 0.7487], ["B", 0.1716, 0.9079, 0.6121], ["O", 0.4618, 0.5059, 0.8052], ["B", 0.6014, 0.2769, 0.5709], ["O", 0.4779, 0.3494, 0.9993], ["O", 0.9186, 0.6632, 0.085], ["Ba", 0.9326, 0.0786, 0.7032], ["O", 0.5235, 0.2372, 0.6142], ["O", 0.9232, 0.3833, 0.905], ["O", 0.2858, 0.5509, 0.7442], ["Ba", 0.2499, 0.3499, 0.5627], ["O", 0.7196, 0.0448, 0.7694], ["B", 0.2789, 0.9208, 0.02], ["O", 0.7967, 0.0237, 0.5499], ["O", 0.0101, 0.937, 0.8404], ["B", 0.5197, 0.5568, 0.3241], ["O", 0.7383, 0.3557, 0.8752], ["B", 0.6481, 0.5696, 0.979], ["O", 0.8665, 0.044, 0.2811], ["O", 0.0067, 0.5815, 0.4682], ["O", 0.7234, 0.7007, 0.409], ["O", 0.312, 0.1028, 0.8101], ["O", 0.9166, 0.5027, 0.606], ["B", 0.3979, 0.2646, 0.3483], ["B", 0.9874, 0.2874, 0.557], ["B", 0.7491, 0.1134, 0.854], ["B", 0.7301, 0.8127, 0.4192], ["O", 0.3513, 0.2319, 0.4248], ["B", 0.5848, 0.0043, 0.3613], ["O", 0.7997, 0.3862, 0.2731], ["O", 0.0008, 0.8648, 0.0934], ["Ba", 0.4934, 0.2474, 0.8091], ["O", 0.9777, 0.7383, 0.3555], ["O", 0.5958, 0.7103, 0.6045], ["Ba", 0.7102, 0.5529, 0.5483], ["Ba", 0.4171, 0.0365, 0.5329], ["B", 0.7267, 0.2704, 0.9502], ["O", 0.5029, 0.0134, 0.1147], ["O", 0.6783, 0.8619, 0.5016], ["B", 0.8347, 0.3861, 0.8421], ["O", 0.5895, 0.0882, 0.4228], ["O", 0.9976, 0.2674, 0.033]]}, "run_times": ["r²SCAN and HSE06 on the channel's crystal in our DFT code (4 atoms): 11 s on 16 vCPUs (Intel Xeon).", "melt, quench and vibrations of the glass with PET-MAD, 6 runs (115 atoms): 1,109 to 2,921 s each on 4 vCPUs (AMD EPYC, Intel Xeon).", "r²SCAN relaxation of the glass in our DFT code, 6 runs (115 atoms): 642 to 1,102 s each on 16 vCPUs (AMD EPYC, Intel Xeon).", "levels of the glass in our DFT code, once with HSE06 and twice with dielectric-dependent PBE0, 6 runs (115 atoms): 275 to 688 s each on 16 vCPUs (AMD EPYC, Intel Xeon).", "melt and quench of the insulator on the channel with PET-MAD, 10 runs (299 atoms): 815 to 1,498 s each on 16 vCPUs (AMD EPYC, Intel Xeon).", "r²SCAN relaxation of the stack in our DFT code, 10 runs (389 atoms): 506 to 1,029 s each on 16 vCPUs (AMD EPYC, Intel Xeon)."]}